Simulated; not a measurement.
{"formula": "La10Sn4N3", "space_group": "I4/mmm", "property": "Bader charges", "method": {"name": "r²SCAN, with Bader's analysis of the density", "program": "our DFT code", "known_error": "In our tests on over 100 crystals, our DFT code's and VASP's mean charges of an element differed by 0.01 e in the median, and by about 0.3 e at most, in perchlorates, where our DFT code's match a calculation with all the electrons."}, "notes": ["Sites are numbered by element in the order of the structure's list, and are given only where an element's atoms differ by 0.05 e or more.", "A Bader charge is not an oxidation state: in a salt it's usually smaller, and in an alloy it also counts how the atoms share the space.", "Our own script averages the atoms' charges, and gives any maximum of the density on a bond between two like atoms of a non-metal or metalloid to those atoms.", "Electrons between the atoms, as in an electride, count as an atom's unless the density has a maximum there.", "The values leave out spin–orbit coupling."], "structure": {"cell": {"a": 5.081, "c": 37.095}, "sites": [["La", "4c", 0, 0.5, 0], ["La", "4e", 0, 0, 0.0678], ["La", "4e", 0, 0, 0.2106], ["La", "8g", 0, 0.5, 0.1368], ["Sn", "4e", 0, 0, 0.301], ["Sn", "4e", 0, 0, 0.4317], ["N", "2a", 0, 0, 0], ["N", "4e", 0, 0, 0.1423]], "relaxed_in": "r²SCAN", "starting_structure": "a calculated one from the Alexandria database"}, "values": {"mean_charges_e": {"La": 1.34, "Sn": -1.97, "N": -1.84}, "charges_of_unlike_sites_e": {"La1": 1.26, "La2": 1.21, "La3": 1.54, "La4": 1.34}, "mean_basin_volumes_Å3": {"La": 24.7, "Sn": 46.7, "N": 14.9}}, "ground_state": {"method": "r²SCAN", "program": "our DFT code", "energy_above_hull_meV_per_atom": 7, "magnetic_order": "none"}, "run_times": {"this_property": ["Our DFT code, r²SCAN single point with Bader charges (17 atoms, 200 k-points): 16 s on 16 vCPUs (AMD EPYC)."]}}